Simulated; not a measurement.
{"formula": "Fe2TiCl8", "space_group": "C2/m", "property": "magnetic ground state among collinear orders", "method": {"name": "r²SCAN+U+rVV10 (U = 2.5 eV on Fe and 1.4 eV on Ti)", "program": "dft", "known_error": "On oxides and halides with a U in our tests, it told rightly whether a magnet has a net moment or is an antiferromagnet in 158 of 184, missed measured ordered moments by 0.3 μB on average, and gave an order to 10 of 11 that really have none. Its competing phases and elements may have used any of our builds. Put on one zero, their energies agreed within 0.13 meV per atom in nine of ten, but about one magnetic run in fifty ended in another state."}, "notes": ["The moments are spins alone, and a site's is that within a sphere whose radius is about 0.4 of its atom's shortest bond.", "A label such as Cl2 counts that element's sites, in the structure's order.", "In our tests on five chlorides and bromides, the gap in r²SCAN with a U was up to 1.5 eV too narrow."], "caution": "Some of these results are doubtful; see the notes after them.", "values": {"magnetic_order": "antiferromagnetic", "kind_of_order_is_decided_in_this_method": true, "net_moment_μB_per_formula_unit": 0.0, "site_moments_μB": {"Fe": [3.44, -3.44], "Cl2": [0.09, -0.09], "Cl3": [0.03, -0.03]}, "list_of_orders": [{"order": "the ground state's order (spins opposed in none of the Fe–Fe pairs at 4.23 Å, all at 4.58 Å and none at 5.96 Å)", "energy_meV_per_magnetic_atom": -1.5}, {"order": "spins opposed in none of the Fe–Fe pairs at 4.23 Å, all at 4.58 Å and all at 5.96 Å", "energy_meV_per_magnetic_atom": -1.1}, {"order": "spins opposed in half of the Fe–Fe pairs at 4.23 Å, all at 4.58 Å and none at 5.96 Å", "energy_meV_per_magnetic_atom": -1.0}, {"order": "spins opposed in all of the Fe–Fe pairs at 4.23 Å, all at 4.58 Å and none at 5.96 Å", "energy_meV_per_magnetic_atom": -0.5}, {"order": "parallel spins", "energy_meV_per_magnetic_atom": 0}]}, "structure": {"cell": {"a": 13.237, "b": 6.988, "c": 5.959, "beta": 89.22}, "sites": [["Fe", "4i", 0.1682, 0, 0.5864], ["Ti", "2a", 0, 0, 0], ["Cl", "4i", 0.156, 0, 0.1948], ["Cl", "4i", 0.3258, 0, 0.689], ["Cl", "8j", 0.0653, 0.2393, 0.7612]], "relaxed_in": "r²SCAN+U+rVV10 (U = 2.5 eV on Fe and 1.4 eV on Ti)", "starting_structure": "a calculated one from the Alexandria database"}, "ground_state": {"method": "r²SCAN+U+rVV10", "program": "dft", "energy_above_hull_meV_per_atom": 131}, "notes_on_the_results": {"notes": ["By their coarse meshes of k-points, the list's energies can be several meV off.", "The crystal's relaxation moved far from the starting structure.", "Spins are parallel out to 4.23 Å, and opposed in all of the Fe–Fe pairs at 4.58 Å and in none at 5.96 Å. The spins form alternating (101) layers, 2.7 Å apart.", "This is the lowest state found from 18 collinear starts. The list's distances and energies, per Fe, are from rougher runs with fewer k-points, on the structure relaxed from parallel spins. With the full k-points, and relaxed only where that promised a gain, this state lies 1.5 meV per Fe below parallel spins. Relaxing this order promised next to no gain, so its structure is the one to which the parallel start relaxed. The list leaves out further states, from −0.5 up.", "The electrons with a U may settle in several states, and this is the lowest that a search found in this cell."]}}